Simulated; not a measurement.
{"formula": "Cu2CdGeTe2Se2", "space_group": "Fmm2", "property": "electric field gradients and quadrupole couplings", "method": {"name": "r²SCAN+rVV10", "program": "dft", "known_error": "In our tests on 74 crystals, 83 quadrupole couplings of various elements lay typically 10% from the measured ones, and within 25% four times in five, though small ones can be far off."}, "notes": ["The gradients are for atoms at rest. Vzz is the tensor's principal value of largest size. A coupling is the size of eQVzz/h, for the isotope's tabulated quadrupole moment Q (Stone, IAEA, INDC(NDS)-0833, 2021).", "Spin–orbit coupling is left out, which can move the gradients at and beside Te. In our tests it moved some heavy elements' by next to nothing, and Bi's in Bi₂Se₃ by over half.", "The remaining notes are on the crystal's structure and ground state.", "r²SCAN+rVV10 puts Cu's and Ag's filled d levels too high, so such a compound's gap is typically 0.6 to 1.1 eV too narrow, and can close."], "caution": "Some of these results are doubtful; see the notes after them.", "structure": {"cell": {"a": 8.407, "b": 8.452, "c": 11.439}, "sites": [["Cu", "8b", 0.25, 0.25, 0], ["Cd", "4a", 0, 0, 0.2255], ["Ge", "4a", 0, 0, 0.732], ["Te", "8c", 0, 0.2381, 0.8752], ["Se", "8d", 0.2285, 0, 0.6016]], "relaxed_in": "r²SCAN+rVV10", "starting_structure": "a calculated one from the Open Quantum Materials Database"}, "values": {"sites": {"Cu": {"Vzz_1e21_V_per_m2": 0.69, "asymmetry": 0.31, "Vzz_axis": "at 83° to its shortest bond (to Se)", "isotope": "63Cu", "quadrupole_coupling_size_MHz": 3.69, "highest_NQR_line_MHz": 1.87}, "Cd": {"Vzz_1e21_V_per_m2": 3.34, "asymmetry": 0.17}, "Ge": {"Vzz_1e21_V_per_m2": 1.84, "asymmetry": 0.99, "isotope": "73Ge", "quadrupole_coupling_size_MHz": 8.71, "highest_NQR_line_MHz": 1.33}, "Te": {"Vzz_1e21_V_per_m2": 43.8, "asymmetry": 0.46}, "Se": {"Vzz_1e21_V_per_m2": 26.4, "asymmetry": 0.06}}}, "ground_state": {"method": "r²SCAN+rVV10", "program": "dft", "energy_above_hull_meV_per_atom": 30, "magnetic_order": "none"}, "notes_on_the_results": {"notes": ["By Löwdin's projections, Cu's d orbitals hold 9.82 electrons, and dxy + dx²−y² − (dxz + dyz)/2 − dz² is +0.01, with z along the axis of Vzz. These counts move charge from anions to cations, so they compare only between sites with like neighbours, and to about 0.03 electron. A positive imbalance makes Vzz more positive, but uneven p orbitals, which aren't counted, often outweigh it.", "At Cd, Ge, Te and Se, a coarser mesh of k-points may change the gradient by up to a quarter, or by 0.04 × 10²¹ V/m² where it is small.", "Where the asymmetry is near 1, Vzz's sign and axis say little."]}, "run_times": {"this_property": ["r²SCAN+rVV10 single point with electric field gradients, 2 runs (8 atoms): 25 s (972 k-points) and 49 s (2,025 k-points) on 16 vCPUs (AMD EPYC).", "r²SCAN+rVV10 single point (8 atoms, 432 k-points): 75 s on 4 vCPUs (AMD EPYC).", "Together these used 25 vCPU-minutes."]}}